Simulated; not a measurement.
{"formula": "Sc2Se2S", "space_group": "C2/m", "property": "point defect", "of": {"defect": "Se on S's site"}, "method": {"name": "r²SCAN supercell at one k-point, searched from several starting structures in PBEsol, corrected for its size, and set against HSE06's band edges", "program": "VASP 6.6.1, with our DFT code for the band edges and the permittivity, and pydefect 0.10.1 for the correction"}, "notes": ["Charges from +2 to −2 were calculated, in a supercell of 50 atoms whose images lie 10.5 Å apart. There, at one mean-value k-point, away from Γ, VASP relaxed 15 defect structures with PBEsol, and then, with r²SCAN, the best at each charge that the defect held. A relaxation stops, often at its first step in the second functional, once it is predicted to gain under 4 meV more in the first or 8 meV in the second, and that gain is counted. One that runs out of steps may have up to 50 meV left. The size correction (after Kumagai and Oba) uses a static permittivity of 21 to 25 by axis.", "An electron that might trap itself beside it wasn't sought. Only the nearest neighbours are listed, so longer bonds may be left out."], "structure": {"cell": {"a": 6.524, "b": 11.458, "c": 6.487, "beta": 107.19}, "sites": [["Sc", "2a", 0, 0, 0], ["Sc", "2d", 0, 0.5, 0.5], ["Sc", "4g", 0, 0.3376, 0], ["Se", "8j", 0.2422, 0.164, 0.252], ["S", "4i", 0.2746, 0, 0.7685]], "relaxed_in": "r²SCAN", "starting_structure": "a calculated one, made by putting other elements into a structure from the Materials Project or the Crystallography Open Database and relaxing it with the learned potential PET-OMat"}, "values": {"host_band_gap_eV": 1.53, "stable_charges": [0], "transition_levels": [], "formation_energy_with_fermi_level_at_valence_band_top_eV": {"0": -0.01}, "formation_energy_with_fermi_level_in_mid_gap_eV": -0.01, "growth_for_these_energies": {"favours_the_defect": "most", "chemical_potentials_from_elements_at_0_K_eV": {"Se": 0.0, "S": -0.38}, "in_equilibrium_with": ["the phases into which the crystal would decompose, in its place", "solid Sc₂S₃ from the Materials Project", "solid Sc₂Se₃ from the Materials Project"]}}, "ground_state": {"method": "r²SCAN", "program": "our DFT code", "energy_above_hull_meV_per_atom": 8, "magnetic_order": "none"}, "notes_on_the_results": {"notes": ["Aligned by the mean electrostatic potential, HSE06's valence-band top lies 0.23 eV below r²SCAN's, and its conduction-band bottom 0.28 eV above r²SCAN's, whose gap is 1.02 eV with the supercell's settings. Unless it is said below, a deep level stays put while those edges move, so its depth changes by that edge's shift.", "The defect is neutral at every Fermi level, with no level in the gap.", "At a charge of 0, it has 4 Sc at 2.65 to 2.71 Å, where S had 4 Sc at 2.56 to 2.66 Å.", "These energies put the crystal 8 meV per atom above its competing phases of other formulas, which is within the functional's error, so it is taken as level with them, which narrows the chemical potentials' range or fixes them.", "When neutral it costs about nothing, so it mixes freely with the host.", "The remaining notes are on the crystal's structure and ground state.", "At its size, the gap in r²SCAN is typically 20 to 40% too narrow, by our tests, and can be under half the real one."], "on_the_method": {"known_error": "This sort of defect wasn't checked systematically, but donors' levels deeper than 0.1 eV were 0.4 eV from measured ones on average, and anion vacancies' 0.6 eV; formation energies were 0.5 eV off for Schottky and Frenkel pairs, nearly all in halides, and a like calculation of neutral oxygen vacancies was 0.8 eV off."}}, "run_times": {"this_property": ["Our DFT code, r²SCAN single point (10 atoms, 36 k-points): 5 s on 4 vCPUs (AMD EPYC 9R45).", "Our DFT code, HSE06 single point with band energies (10 atoms, 80 k-points, bands at 2 k-points): 2.6 min on 16 vCPUs (Intel Xeon).", "Our DFT code, r²SCAN single point with band energies (10 atoms, 100 k-points, bands at 4 k-points): 13 s on 4 vCPUs (Intel Xeon 6975P-C).", "Our DFT code, r²SCAN DFPT Γ-point phonons, permittivity and Born charges with their ground state (10 atoms, 80 k-points, further k-points of its own for the field's response): 3.5 min on 4 vCPUs (Intel Xeon Gold 6455B).", "pydefect, finite-size charge corrections, 12 runs: 2 to 4 s each on 4 vCPUs (AMD EPYC), summing to 38 s.", "Its runs, timed or not, include those on the perfect crystal, and any on an element, but not those behind its hull of competing phases."]}}